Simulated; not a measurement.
{"formula": "EuZrSe3", "space_group": "Pnma", "property": "magnetic ground state among collinear orders", "method": {"name": "r²SCAN", "program": "dft", "known_error": "On compounds whose moments are Eu's in our tests, it told rightly whether a magnet has a net moment or is an antiferromagnet in 40 of 65, gave a net moment to 25 of the 51 antiferromagnets, and gave moments to all 6 that have no magnetic order. Its competing phases and elements may have used any of our builds. Put on one zero, their energies agreed within 0.13 meV per atom in nine of ten, but about one magnetic run in fifty ended in another state."}, "notes": ["The moments are spins alone, and a site's is that within a sphere whose radius is about 0.4 of its atom's shortest bond.", "A label such as Se1 counts that element's sites, in the structure's order.", "r²SCAN can make the volume of a compound of divalent Eu 5% too small.", "r²SCAN can choose the wrong magnetic order in a metal."], "caution": "Some of these results are doubtful; see the notes after them.", "structure": {"cell": {"a": 8.949, "b": 3.961, "c": 14.302}, "sites": [["Eu", "4c", 0.0581, 0.25, 0.179], ["Zr", "4c", 0.3264, 0.25, 0.946], ["Se", "4c", 0.2057, 0.25, 0.7807], ["Se", "4c", 0.3427, 0.25, 0.5188], ["Se", "4c", 0.4861, 0.25, 0.1092]], "relaxed_in": "r²SCAN", "starting_structure": "a measured one from the Crystallography Open Database"}, "values": {"magnetic_order": "antiferromagnetic", "kind_of_order_is_decided_in_this_method": false, "net_moment_μB_per_formula_unit": 0.0, "site_moments_μB": {"Eu": [6.81, -6.81], "Se1": [0.03, -0.03]}, "list_of_orders": [{"order": "the ground state's order (spins opposed in none of the Eu–Eu pairs at 4.91 Å, all at 5.59 Å and none at 6.31 Å)", "energy_meV_per_magnetic_atom": -0.7}, {"order": "spins opposed in half of the Eu–Eu pairs at 4.91 Å, none at 5.59 Å and half at 6.31 Å", "energy_meV_per_magnetic_atom": -0.3}, {"order": "spins opposed in half of the Eu–Eu pairs at 4.91 Å, half at 5.59 Å and half at 6.31 Å", "energy_meV_per_magnetic_atom": -0.1}, {"order": "parallel spins", "energy_meV_per_magnetic_atom": 0}, {"order": "spins opposed in all of the Eu–Eu pairs at 4.91 Å, none at 5.59 Å and all at 6.31 Å", "energy_meV_per_magnetic_atom": 0.0}]}, "ground_state": {"method": "r²SCAN", "program": "dft", "energy_above_hull_meV_per_atom": 8}, "notes_on_the_results": {"notes": ["By their coarse meshes of k-points, the list's energies can be several meV off.", "The magnetic order is undecided, since the lowest states are too close to rank with confidence. One of them has a net moment of 3.5 μB per formula unit, and the values are for another. Spins are parallel out to 4.91 Å, and opposed in all of the Eu–Eu pairs at 5.59 Å and in none at 6.31 Å. The spins form alternating (100) layers, 1.0 to 3.4 Å apart. The pairs that Se bridges at over 140° are Eu–Se–Eu at 6.31 Å (164°), all parallel.", "This is the lowest state found from 11 collinear starts. The list's distances and energies, per Eu, are from rougher runs with fewer k-points, on the structure relaxed from parallel spins. With the full k-points, and relaxed only where that promised a gain, this state lies 0.6 meV per Eu below parallel spins. Relaxing this order promised next to no gain, so its structure is the one to which the parallel start relaxed. The list leaves out further states, from +0.3 up.", "r²SCAN puts europium's filled 4f states too high, which often closes a gap. In that functional the crystal's electrons nearly fill whole bands, so the real one may well be a semiconductor."]}}